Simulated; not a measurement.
{"formula": "LiLa4NiO8", "space_group": "Cmmm", "property": "shifts of the vibrations at Γ with pressure", "method": {"name": "harmonic modes at Γ, from force constants by displacements in r²SCAN+U, in cells with 2% less and more volume, with the shape and atoms relaxed, in the same magnetic order", "program": "The DFT code, with our own scripts for the modes and their slopes", "known_error": "We haven't tested a magnet's slopes against measurement, but in 14 insulators without moments, half of 62 measured slopes, all under 10 cm⁻¹ per GPa, were met within 0.4."}, "notes": ["A Grüneisen parameter is −d ln ν/d ln V, and a slope is that times the frequency over the bulk modulus, both at zero pressure and 0 K.", "Under 50 cm⁻¹ neither a Grüneisen parameter nor a slope counts as a value, since a small error in the forces can change them much.", "In our tests, two codes' Grüneisen parameters differed by up to 0.15 for lines above 170 cm⁻¹, and mostly by up to 0.4 for those from 90 to 150, and none under 90 was compared. For a line near 90 cm⁻¹ that pressure softens fast, they were −5.9 and −4.4.", "Polar modes are taken at their transverse frequencies.", "The magnetic order lowers the symmetry, and so splits some lines. Their means are given.", "The remaining notes are on the crystal's structure and ground state.", "In our tests on oxides, the gap in r²SCAN with a U missed measured ones by 0.5 eV on average, and was about as often too wide as too narrow.", "r²SCAN+U can choose the wrong magnetic order, or give one to a crystal that really has none."], "caution": "Some of these results are doubtful; see the notes after them.", "structure": {"cell": {"a": 5.312, "b": 12.866, "c": 5.315}, "sites": [["Li", "2a", 0, 0, 0], ["La", "4i", 0, 0.3628, 0], ["La", "4j", 0, 0.1364, 0.5], ["Ni", "2c", 0.5, 0, 0.5], ["O", "4i", 0, 0.1799, 0], ["O", "4j", 0, 0.3244, 0.5], ["O", "8o", 0.2543, 0, 0.2565]], "relaxed_in": "r²SCAN+U (U = 2.4 eV on Ni)", "starting_structure": "a calculated one from the Materials Project"}, "values": {"highest_mode_slope_cm-1_per_GPa": 5.5, "highest_mode_gruneisen_parameter": 1.2, "least_gruneisen_parameter_of_modes_from_50_cm-1": 0.72, "modes": [{"frequency_cm-1": 24, "symmetry": "B3g", "allowed_in": "Raman", "gruneisen_parameter": null, "slope_cm-1_per_GPa": null, "kinetic_energy_and_motion": "O 56%, La 44%"}, {"frequency_cm-1": 87, "symmetry": "B1g", "allowed_in": "Raman", "gruneisen_parameter": 6.0, "slope_cm-1_per_GPa": 3.4, "kinetic_energy_and_motion": "La 95%"}, {"frequency_cm-1": 100, "symmetry": "B3u", "allowed_in": "infrared", "gruneisen_parameter": 9.9, "slope_cm-1_per_GPa": 6.5, "kinetic_energy_and_motion": "La 50%, O 49%"}, {"frequency_cm-1": 102, "symmetry": "B3g", "allowed_in": "Raman", "gruneisen_parameter": 5.5, "slope_cm-1_per_GPa": 3.6, "kinetic_energy_and_motion": "La 84%, O 16%"}, {"frequency_cm-1": 107, "symmetry": "B1u", "allowed_in": "infrared", "gruneisen_parameter": 7.4, "slope_cm-1_per_GPa": 5.2, "kinetic_energy_and_motion": "La 60%, O 38%"}, {"frequency_cm-1": 116, "symmetry": "B1g", "allowed_in": "Raman", "gruneisen_parameter": 5.1, "slope_cm-1_per_GPa": 3.8, "kinetic_energy_and_motion": "La 85%"}, {"frequency_cm-1": 126, "symmetry": "B2u", "allowed_in": "infrared", "gruneisen_parameter": 2.0, "slope_cm-1_per_GPa": 1.7, "kinetic_energy_and_motion": "La 98%"}, {"frequency_cm-1": 151, "symmetry": "B3u", "allowed_in": "infrared", "gruneisen_parameter": 4.5, "slope_cm-1_per_GPa": 4.5, "kinetic_energy_and_motion": "O 55%, La 42%"}, {"frequency_cm-1": 157, "symmetry": "B1u", "allowed_in": "infrared", "gruneisen_parameter": 4.4, "slope_cm-1_per_GPa": 4.5, "kinetic_energy_and_motion": "O 50%, La 47%"}, {"frequency_cm-1": 157, "symmetry": "B3g", "allowed_in": "Raman", "gruneisen_parameter": 1.7, "slope_cm-1_per_GPa": 1.8, "kinetic_energy_and_motion": "La 69%, O 31%"}, {"frequency_cm-1": 161, "symmetry": "Ag", "allowed_in": "Raman", "gruneisen_parameter": 1.3, "slope_cm-1_per_GPa": 1.3, "kinetic_energy_and_motion": "La 98%"}, {"frequency_cm-1": 180, "symmetry": "B2u", "allowed_in": "infrared", "gruneisen_parameter": 2.31, "slope_cm-1_per_GPa": 2.7, "kinetic_energy_and_motion": "Ni 73%, La 15%"}, {"frequency_cm-1": 184, "symmetry": "B3u", "allowed_in": "infrared", "gruneisen_parameter": 1.71, "slope_cm-1_per_GPa": 2.1, "kinetic_energy_and_motion": "O 64%, La 24%"}, {"frequency_cm-1": 187, "symmetry": "B2g", "allowed_in": "Raman", "gruneisen_parameter": 3.86, "slope_cm-1_per_GPa": 4.7, "kinetic_energy_and_motion": "O 100%"}, {"frequency_cm-1": 193, "symmetry": "B2u", "allowed_in": "infrared", "gruneisen_parameter": 2.01, "slope_cm-1_per_GPa": 2.5, "kinetic_energy_and_motion": "Li 69%, O 28%"}, {"frequency_cm-1": 227, "symmetry": "B1u", "allowed_in": "infrared", "gruneisen_parameter": 1.62, "slope_cm-1_per_GPa": 2.4, "kinetic_energy_and_motion": "O 54%, Ni 37%"}, {"frequency_cm-1": 230, "symmetry": "B1g", "allowed_in": "Raman", "gruneisen_parameter": 1.85, "slope_cm-1_per_GPa": 2.8, "kinetic_energy_and_motion": "O 95%"}, {"frequency_cm-1": 231, "symmetry": "Ag", "allowed_in": "Raman", "gruneisen_parameter": 1.32, "slope_cm-1_per_GPa": 2.0, "kinetic_energy_and_motion": "La 98%"}, {"frequency_cm-1": 234, "symmetry": "B3g", "allowed_in": "Raman", "gruneisen_parameter": 1.61, "slope_cm-1_per_GPa": 2.5, "kinetic_energy_and_motion": "O 97%"}, {"frequency_cm-1": 239, "symmetry": "B3u", "allowed_in": "infrared", "gruneisen_parameter": 1.48, "slope_cm-1_per_GPa": 2.3, "kinetic_energy_and_motion": "O 63%, Ni 27%"}, {"frequency_cm-1": 261, "symmetry": "B1g", "allowed_in": "Raman", "gruneisen_parameter": 1.52, "slope_cm-1_per_GPa": 2.6, "kinetic_energy_and_motion": "O 88%"}, {"frequency_cm-1": 266, "symmetry": "B2u", "allowed_in": "infrared", "gruneisen_parameter": 2.67, "slope_cm-1_per_GPa": 4.6, "kinetic_energy_and_motion": "O 68%"}, {"frequency_cm-1": 299, "symmetry": "Au", "allowed_in": "neither Raman nor infrared", "gruneisen_parameter": 1.65, "slope_cm-1_per_GPa": 3.2, "kinetic_energy_and_motion": "O 100%"}, {"frequency_cm-1": 307, "symmetry": "B1u", "allowed_in": "infrared", "gruneisen_parameter": 0.72, "slope_cm-1_per_GPa": 1.4, "kinetic_energy_and_motion": "O 88%"}, {"frequency_cm-1": 314, "symmetry": "B3g", "allowed_in": "Raman", "gruneisen_parameter": 1.41, "slope_cm-1_per_GPa": 2.9, "kinetic_energy_and_motion": "O 100%"}, {"frequency_cm-1": 336, "symmetry": "B1g", "allowed_in": "Raman", "gruneisen_parameter": 0.83, "slope_cm-1_per_GPa": 1.8, "kinetic_energy_and_motion": "O 97%"}, {"frequency_cm-1": 361, "symmetry": "Ag", "allowed_in": "Raman", "gruneisen_parameter": 1.57, "slope_cm-1_per_GPa": 3.7, "kinetic_energy_and_motion": "O 98%"}, {"frequency_cm-1": 399, "symmetry": "B2u", "allowed_in": "infrared", "gruneisen_parameter": 1.01, "slope_cm-1_per_GPa": 2.6, "kinetic_energy_and_motion": "O 86%"}, {"frequency_cm-1": 409, "symmetry": "Ag", "allowed_in": "Raman", "gruneisen_parameter": 1.26, "slope_cm-1_per_GPa": 3.4, "kinetic_energy_and_motion": "O 99%"}, {"frequency_cm-1": 428, "symmetry": "B1u", "allowed_in": "infrared", "gruneisen_parameter": 1.0, "slope_cm-1_per_GPa": 2.8, "kinetic_energy_and_motion": "O 79%, Ni 18%"}, {"frequency_cm-1": 432, "symmetry": "B3u", "allowed_in": "infrared", "gruneisen_parameter": 0.99, "slope_cm-1_per_GPa": 2.8, "kinetic_energy_and_motion": "O 79%, Ni 18%"}, {"frequency_cm-1": 519, "symmetry": "B2u", "allowed_in": "infrared", "gruneisen_parameter": 0.82, "slope_cm-1_per_GPa": 2.8, "kinetic_energy_and_motion": "O 94%"}, {"frequency_cm-1": 521, "symmetry": "Ag", "allowed_in": "Raman", "gruneisen_parameter": 1.08, "slope_cm-1_per_GPa": 3.7, "kinetic_energy_and_motion": "O 100%"}, {"frequency_cm-1": 524, "symmetry": "B3u", "allowed_in": "infrared", "gruneisen_parameter": 2.1, "slope_cm-1_per_GPa": 7.2, "kinetic_energy_and_motion": "Li 91%; stretches Li–O"}, {"frequency_cm-1": 528, "symmetry": "B1u", "allowed_in": "infrared", "gruneisen_parameter": 2.09, "slope_cm-1_per_GPa": 7.2, "kinetic_energy_and_motion": "Li 91%; stretches Li–O"}, {"frequency_cm-1": 543, "symmetry": "B2g", "allowed_in": "Raman", "gruneisen_parameter": 1.4, "slope_cm-1_per_GPa": 5.0, "kinetic_energy_and_motion": "O 100%; stretches Ni–O"}, {"frequency_cm-1": 677, "symmetry": "B3u", "allowed_in": "infrared", "gruneisen_parameter": 1.43, "slope_cm-1_per_GPa": 6.3, "kinetic_energy_and_motion": "O 72%, Ni 25%; stretches Ni–O"}, {"frequency_cm-1": 681, "symmetry": "B1u", "allowed_in": "infrared", "gruneisen_parameter": 1.42, "slope_cm-1_per_GPa": 6.3, "kinetic_energy_and_motion": "O 73%, Ni 25%; stretches Ni–O"}, {"frequency_cm-1": 694, "symmetry": "Ag", "allowed_in": "Raman", "gruneisen_parameter": 1.2, "slope_cm-1_per_GPa": 5.5, "kinetic_energy_and_motion": "O 100%; stretches Ni–O"}], "bulk_modulus_GPa": 153, "percent_change_of_axes_for_1_percent_of_volume": {"a": 0.36, "b": 0.27, "c": 0.37}}, "ground_state": {"method": "r²SCAN+U", "program": "dft", "energy_above_hull_meV_per_atom": 0, "magnetic_order": "antiferromagnetic"}, "notes_on_the_results": {"notes": ["The line at 24 cm⁻¹ would turn imaginary within the range of volume, so its slope holds only close to the relaxed crystal.", "A separate calculation of its harmonic spectrum, by frozen waves, found no imaginary mode at its own wavevectors."]}, "run_times": {"this_property": ["r²SCAN+U relaxation in a fixed cell, 7 runs (28 atoms, 120 k-points, spin-polarised): from 30 s (2 steps) to 78 s (4 steps) on 16 vCPUs (AMD EPYC), summing to 6.6 min.", "r²SCAN+U finite-difference Γ-point phonons with their ground state, 3 runs (28 atoms, 45 k-points, spin-polarised): 11 to 14 min each on 16 vCPUs (Intel Xeon), summing to 38 min.", "Together these used 12 vCPU-hours."]}}